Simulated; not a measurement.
{"material": "amorphous Sc₀.₇Hf₀.₃O₁N₀.₄₃ on 4H-SiC", "family": "amorphous insulators on GaN and silicon carbide", "design": {"channel": "4H-SiC", "host": "Sc", "guest": "Hf", "share": 0.3, "nitrogen": 0.3}, "what": "one periodic stack of amorphous Sc₀.₇Hf₀.₃O₁N₀.₄₃ and 4H-SiC(0001), with two interfaces", "formula": "Hf12Sc28C120H24N20O48Si120", "method": "Quenched from the melt with the learned potential PET-MAD, and partly relaxed in r²SCAN with the channel's inner planes held. The barriers use this stack's line-up, HSE06 edges for the channel, and dielectric-dependent PBE0 edges for the vibrating glass. The channel is two mirrored halves, whose backs are capped with hydrogen and face each other across a gap.", "check_against_measurements": {"summary": "Barriers for holes were compared with 18 photoemission values from three groups, mostly of simple oxides on GaN. A change of insulator within one group's values was 0.63 eV off, against 1.03 eV for predicting no change, but among the metal oxides alone it was hardly better than predicting no change. Barriers for electrons failed the same check (1.6 eV off, no better than no change), and oxynitrides, the interface's own dipole and the other properties are unchecked.", "properties": {"barrier for holes": {"bar": "missed, with an error in a change of 0.63 eV, where 0.5 was allowed and predicting no change gives 1.03", "least_change_taken_as_resolved": "0.65 eV"}}, "failed": {"barrier for electrons": "an error in a change of 1.63 eV, against a bar of 0.50 and 1.60 for predicting no change"}}, "known_limit": "Against 12 measured cases on GaN and SiC, ten of this method's conduction edges were within about 0.8 eV, as often high as low. MgO's was about 3 eV too low, and that of an oxide of Al and Ti 1.5 eV too high. So a change in the barrier for electrons between insulators was no better than predicting none.", "caveats": ["By our own rule, a cell is partly crystallised if its cations' strongest Bragg peak is over half a perfect crystal's. Glassy ones have 0.15 to 0.4 of it, and some lie between.", "The hybrid's gaps of these glasses can miss those of real films by about 2 eV either way. Silica's is 9.9 eV against a measured 8.9 (Afanas'ev and Stesmans, 2000), and MgO's barriers on GaN are 2.3 eV for holes and 0.1 for electrons, against a measured 1.2 and 2.8 (Supardan and colleagues, 2019)."], "quench_ps": 13.8, "partly_crystallised": false, "strongest_bragg_peak_of_the_cations": 0.478, "barriers_ev": {"electrons": 1.079, "holes": 0.008}, "r2scan_gap_at_one_k_point_ev": 1.19, "largest_force_left_ev_angstrom": 0.074, "structure_from_learned_potential": {"lattice_angstrom": [[9.228, 5.328, 0.0], [-9.228, 5.328, 0.0], [0.0, 0.0, 43.694]], "sites_fractional": [["Si", 0.003, 0.5025, 0.6288], ["Si", 0.1693, 0.8364, 0.6294], ["Si", 0.9975, 0.9991, 0.6276], ["Si", 0.1677, 0.3343, 0.626], ["Si", 0.3337, 0.6719, 0.6266], ["Si", 0.3332, 0.1694, 0.628], ["Si", 0.502, 0.5002, 0.6271], ["Si", 0.6648, 0.8328, 0.6279], ["Si", 0.4995, 0.9998, 0.6293], ["Si", 0.668, 0.3351, 0.6273], ["Si", 0.8339, 0.667, 0.6286], ["Si", 0.8409, 0.1711, 0.6271], ["C", 0.1672, 0.6696, 0.613], ["C", 0.3345, 0.0025, 0.6135], ["C", 0.1648, 0.1654, 0.6126], ["C", 0.3363, 0.5035, 0.6132], ["C", 0.5015, 0.8354, 0.6126], ["C", 0.5009, 0.3344, 0.613], ["C", 0.6682, 0.6677, 0.6131], ["C", 0.8321, 0.9998, 0.6134], ["C", 0.6697, 0.1682, 0.6139], ["C", 0.8346, 0.5017, 0.6134], ["C", 0.0, 0.8334, 0.6137], ["C", 0.0024, 0.337, 0.6121], ["Si", 0.1666, 0.6675, 0.57], ["Si", 0.3333, 0.0001, 0.5704], ["Si", 0.1661, 0.1663, 0.5696], ["Si", 0.3334, 0.5002, 0.5697], ["Si", 0.5003, 0.8339, 0.5698], ["Si", 0.5002, 0.3333, 0.5697], ["Si", 0.6671, 0.6669, 0.5699], ["Si", 0.8328, 0.9997, 0.5699], ["Si", 0.667, 0.1668, 0.5703], ["Si", 0.8338, 0.5005, 0.5701], ["Si", 0.0001, 0.8331, 0.5702], ["Si", 0.0007, 0.3341, 0.5694], ["C", 0.1667, 0.5, 0.5553], ["C", 0.3333, 0.8333, 0.5553], ["C", 0.1667, 1.0, 0.5553], ["C", 0.3333, 0.3333, 0.5553], ["C", 0.5, 0.6667, 0.5553], ["C", 0.5, 0.1667, 0.5553], ["C", 0.6667, 0.5, 0.5553], ["C", 0.8333, 0.8333, 0.5553], ["C", 0.6667, 1.0, 0.5553], ["C", 0.8333, 0.3333, 0.5553], ["C", 0.0, 0.6667, 0.5553], ["C", 0.0, 0.1667, 0.5553], ["Si", 0.1667, 0.5, 0.5119], ["Si", 0.3333, 0.8333, 0.5119], ["Si", 0.1667, 1.0, 0.5119], ["Si", 0.3333, 0.3333, 0.5119], ["Si", 0.5, 0.6667, 0.5119], ["Si", 0.5, 0.1667, 0.5119], ["Si", 0.6667, 0.5, 0.5119], ["Si", 0.8333, 0.8333, 0.5119], ["Si", 0.6667, 1.0, 0.5119], ["Si", 0.8333, 0.3333, 0.5119], ["Si", 0.0, 0.6667, 0.5119], ["Si", 0.0, 0.1667, 0.5119], ["C", 0.1667, 0.6667, 0.4975], ["C", 0.3333, 0.0, 0.4975], ["C", 0.1667, 0.1667, 0.4975], ["C", 0.3333, 0.5, 0.4975], ["C", 0.5, 0.8333, 0.4975], ["C", 0.5, 0.3333, 0.4975], ["C", 0.6667, 0.6667, 0.4975], ["C", 0.8333, 0.0, 0.4975], ["C", 0.6667, 0.1667, 0.4975], ["C", 0.8333, 0.5, 0.4975], ["C", 0.0, 0.8333, 0.4975], ["C", 0.0, 0.3333, 0.4975], ["Si", 0.1667, 0.6667, 0.4543], ["Si", 0.3333, 0.0, 0.4543], ["Si", 0.1667, 0.1667, 0.4543], ["Si", 0.3333, 0.5, 0.4543], ["Si", 0.5, 0.8333, 0.4543], ["Si", 0.5, 0.3333, 0.4543], ["Si", 0.6667, 0.6667, 0.4543], ["Si", 0.8333, 0.0, 0.4543], ["Si", 0.6667, 0.1667, 0.4543], ["Si", 0.8333, 0.5, 0.4543], ["Si", 0.0, 0.8333, 0.4543], ["Si", 0.0, 0.3333, 0.4543], ["C", 1.0, 0.5, 0.44], ["C", 0.1667, 0.8333, 0.44], ["C", 0.0, 0.0, 0.44], ["C", 0.1667, 0.3333, 0.44], ["C", 0.3333, 0.6667, 0.44], ["C", 0.3333, 0.1667, 0.44], ["C", 0.5, 0.5, 0.44], ["C", 0.6667, 0.8333, 0.44], ["C", 0.5, 1.0, 0.44], ["C", 0.6667, 0.3333, 0.44], ["C", 0.8333, 0.6667, 0.44], ["C", 0.8333, 0.1667, 0.44], ["Si", 1.0, 0.5, 0.3967], ["Si", 0.1667, 0.8333, 0.3967], ["Si", 0.0, 0.0, 0.3967], ["Si", 0.1667, 0.3333, 0.3967], ["Si", 0.3333, 0.6667, 0.3967], ["Si", 0.3333, 0.1667, 0.3967], ["Si", 0.5, 0.5, 0.3967], ["Si", 0.6667, 0.8333, 0.3967], ["Si", 0.5, 1.0, 0.3967], ["Si", 0.6667, 0.3333, 0.3967], ["Si", 0.8333, 0.6667, 0.3967], ["Si", 0.8333, 0.1667, 0.3967], ["C", 0.1667, 0.6667, 0.3823], ["C", 0.3333, 0.0, 0.3823], ["C", 0.1667, 0.1667, 0.3823], ["C", 0.3333, 0.5, 0.3823], ["C", 0.5, 0.8333, 0.3823], ["C", 0.5, 0.3333, 0.3823], ["C", 0.6667, 0.6667, 0.3823], ["C", 0.8333, 0.0, 0.3823], ["C", 0.6667, 0.1667, 0.3823], ["C", 0.8333, 0.5, 0.3823], ["C", 0.0, 0.8333, 0.3823], ["C", 0.0, 0.3333, 0.3823], ["H", 0.1667, 0.6667, 0.3578], ["H", 0.3333, 0.0, 0.3578], ["H", 0.1667, 0.1667, 0.3578], ["H", 0.3333, 0.5, 0.3578], ["H", 0.5, 0.8333, 0.3578], ["H", 0.5, 0.3333, 0.3578], ["H", 0.6667, 0.6667, 0.3578], ["H", 0.8333, 0.0, 0.3578], ["H", 0.6667, 0.1667, 0.3578], ["H", 0.8333, 0.5, 0.3578], ["H", 0.0, 0.8333, 0.3578], ["H", 0.0, 0.3333, 0.3578], ["Si", 0.9955, 0.5013, 0.0003], ["Si", 0.1624, 0.8323, 0.001], ["Si", 0.0043, 0.0018, 0.0007], ["Si", 0.1631, 0.3329, 0.9975], ["Si", 0.3242, 0.662, 0.9969], ["Si", 0.3377, 0.1711, 0.001], ["Si", 0.5003, 0.5013, 0.9987], ["Si", 0.667, 0.8351, 0.9991], ["Si", 0.4968, 0.9999, 0.0003], ["Si", 0.667, 0.3327, 0.0012], ["Si", 0.8317, 0.6709, 0.001], ["Si", 0.8294, 0.1659, 0.9994], ["C", 0.164, 0.6656, 0.0147], ["C", 0.3315, 0.0007, 0.0148], ["C", 0.1684, 0.17, 0.0141], ["C", 0.3311, 0.499, 0.0127], ["C", 0.4967, 0.8308, 0.0128], ["C", 0.5022, 0.3372, 0.0149], ["C", 0.6638, 0.6683, 0.0143], ["C", 0.834, 0.0001, 0.0136], ["C", 0.6638, 0.1649, 0.0151], ["C", 0.8312, 0.5021, 0.0149], ["C", 0.9985, 0.8347, 0.0157], ["C", 0.9975, 0.3334, 0.0135], ["Si", 0.1666, 0.6662, 0.0575], ["Si", 0.3331, 0.0001, 0.0577], ["Si", 0.1672, 0.1678, 0.0574], ["Si", 0.3329, 0.4999, 0.0565], ["Si", 0.499, 0.8321, 0.0568], ["Si", 0.5004, 0.3345, 0.0578], ["Si", 0.6656, 0.6669, 0.0575], ["Si", 0.8333, 0.0002, 0.0573], ["Si", 0.6667, 0.1662, 0.0579], ["Si", 0.8332, 0.5006, 0.0578], ["Si", 0.9998, 0.8336, 0.0581], ["Si", 0.9995, 0.3331, 0.0571], ["C", 0.1667, 0.5, 0.0719], ["C", 0.3333, 0.8333, 0.0719], ["C", 0.1667, 1.0, 0.0719], ["C", 0.3333, 0.3333, 0.0719], ["C", 0.5, 0.6667, 0.0719], ["C", 0.5, 0.1667, 0.0719], ["C", 0.6667, 0.5, 0.0719], ["C", 0.8333, 0.8333, 0.0719], ["C", 0.6667, 1.0, 0.0719], ["C", 0.8333, 0.3333, 0.0719], ["C", 0.0, 0.6667, 0.0719], ["C", 0.0, 0.1667, 0.0719], ["Si", 0.1667, 0.5, 0.1153], ["Si", 0.3333, 0.8333, 0.1153], ["Si", 0.1667, 1.0, 0.1153], ["Si", 0.3333, 0.3333, 0.1153], ["Si", 0.5, 0.6667, 0.1153], ["Si", 0.5, 0.1667, 0.1153], ["Si", 0.6667, 0.5, 0.1153], ["Si", 0.8333, 0.8333, 0.1153], ["Si", 0.6667, 1.0, 0.1153], ["Si", 0.8333, 0.3333, 0.1153], ["Si", 0.0, 0.6667, 0.1153], ["Si", 0.0, 0.1667, 0.1153], ["C", 0.1667, 0.6667, 0.1297], ["C", 0.3333, 0.0, 0.1297], ["C", 0.1667, 0.1667, 0.1297], ["C", 0.3333, 0.5, 0.1297], ["C", 0.5, 0.8333, 0.1297], ["C", 0.5, 0.3333, 0.1297], ["C", 0.6667, 0.6667, 0.1297], ["C", 0.8333, 0.0, 0.1297], ["C", 0.6667, 0.1667, 0.1297], ["C", 0.8333, 0.5, 0.1297], ["C", 0.0, 0.8333, 0.1297], ["C", 0.0, 0.3333, 0.1297], ["Si", 0.1667, 0.6667, 0.1729], ["Si", 0.3333, 0.0, 0.1729], ["Si", 0.1667, 0.1667, 0.1729], ["Si", 0.3333, 0.5, 0.1729], ["Si", 0.5, 0.8333, 0.1729], ["Si", 0.5, 0.3333, 0.1729], ["Si", 0.6667, 0.6667, 0.1729], ["Si", 0.8333, 0.0, 0.1729], ["Si", 0.6667, 0.1667, 0.1729], ["Si", 0.8333, 0.5, 0.1729], ["Si", 0.0, 0.8333, 0.1729], ["Si", 0.0, 0.3333, 0.1729], ["C", 1.0, 0.5, 0.1872], ["C", 0.1667, 0.8333, 0.1872], ["C", 0.0, 0.0, 0.1872], ["C", 0.1667, 0.3333, 0.1872], ["C", 0.3333, 0.6667, 0.1872], ["C", 0.3333, 0.1667, 0.1872], ["C", 0.5, 0.5, 0.1872], ["C", 0.6667, 0.8333, 0.1872], ["C", 0.5, 1.0, 0.1872], ["C", 0.6667, 0.3333, 0.1872], ["C", 0.8333, 0.6667, 0.1872], ["C", 0.8333, 0.1667, 0.1872], ["Si", 1.0, 0.5, 0.2305], ["Si", 0.1667, 0.8333, 0.2305], ["Si", 0.0, 0.0, 0.2305], ["Si", 0.1667, 0.3333, 0.2305], ["Si", 0.3333, 0.6667, 0.2305], ["Si", 0.3333, 0.1667, 0.2305], ["Si", 0.5, 0.5, 0.2305], ["Si", 0.6667, 0.8333, 0.2305], ["Si", 0.5, 1.0, 0.2305], ["Si", 0.6667, 0.3333, 0.2305], ["Si", 0.8333, 0.6667, 0.2305], ["Si", 0.8333, 0.1667, 0.2305], ["C", 0.1667, 0.6667, 0.2449], ["C", 0.3333, 0.0, 0.2449], ["C", 0.1667, 0.1667, 0.2449], ["C", 0.3333, 0.5, 0.2449], ["C", 0.5, 0.8333, 0.2449], ["C", 0.5, 0.3333, 0.2449], ["C", 0.6667, 0.6667, 0.2449], ["C", 0.8333, 0.0, 0.2449], ["C", 0.6667, 0.1667, 0.2449], ["C", 0.8333, 0.5, 0.2449], ["C", 0.0, 0.8333, 0.2449], ["C", 0.0, 0.3333, 0.2449], ["H", 0.1667, 0.6667, 0.2694], ["H", 0.3333, 0.0, 0.2694], ["H", 0.1667, 0.1667, 0.2694], ["H", 0.3333, 0.5, 0.2694], ["H", 0.5, 0.8333, 0.2694], ["H", 0.5, 0.3333, 0.2694], ["H", 0.6667, 0.6667, 0.2694], ["H", 0.8333, 0.0, 0.2694], ["H", 0.6667, 0.1667, 0.2694], ["H", 0.8333, 0.5, 0.2694], ["H", 0.0, 0.8333, 0.2694], ["H", 0.0, 0.3333, 0.2694], ["N", 0.3669, 0.2888, 0.9038], ["Sc", 0.8373, 0.8566, 0.6993], ["N", 0.0021, 0.0133, 0.7865], ["Sc", 0.49, 0.6807, 0.9372], ["O", 0.3169, 0.0211, 0.7234], ["N", 0.2677, 0.946, 0.846], ["O", 0.1283, 0.1533, 0.7259], ["Hf", 0.6552, 0.1222, 0.8178], ["N", 0.5025, 0.9969, 0.6678], ["Sc", 0.296, 0.8377, 0.9334], ["N", 0.0092, 0.5024, 0.6673], ["O", 0.1556, 0.8693, 0.787], ["N", 0.2833, 0.6707, 0.7938], ["O", 0.0226, 0.0835, 0.9074], ["Sc", 0.2773, 0.6038, 0.7488], ["N", 0.5307, 0.9078, 0.8344], ["O", 0.6461, 0.1489, 0.729], ["O", 0.8191, 0.6597, 0.7875], ["Sc", 0.7254, 0.4526, 0.8118], ["Sc", 0.6311, 0.598, 0.7615], ["O", 0.151, 0.331, 0.9602], ["O", 0.8291, 0.531, 0.8519], ["N", 0.964, 0.8568, 0.8459], ["Hf", 0.1354, 0.0055, 0.8222], ["O", 0.7913, 0.1232, 0.7805], ["O", 0.6638, 0.7444, 0.8448], ["Hf", 0.5464, 0.3502, 0.9315], ["O", 0.3203, 0.1771, 0.6647], ["Sc", 0.3325, 0.8704, 0.8083], ["Sc", 0.1092, 0.4638, 0.9326], ["O", 0.8294, 0.6616, 0.6667], ["O", 0.5155, 0.3539, 0.7281], ["O", 0.4951, 0.0038, 0.779], ["O", 0.0183, 0.0074, 0.9632], ["N", 0.1551, 0.6791, 0.7283], ["O", 0.322, 0.1926, 0.7735], ["Sc", 0.3211, 0.3361, 0.7335], ["Sc", 0.0007, 0.6703, 0.7633], ["Hf", 0.9839, 0.1632, 0.7594], ["O", 0.9468, 0.4842, 0.7881], ["O", 0.7545, 0.9909, 0.901], ["Sc", 0.8653, 0.9081, 0.931], ["O", 0.2853, 0.479, 0.7084], ["Hf", 0.6345, 0.9446, 0.7531], ["O", 0.4935, 0.0036, 0.963], ["O", 0.4124, 0.5087, 0.7624], ["O", 0.1391, 0.3837, 0.8907], ["N", 0.8621, 0.2816, 0.914], ["Sc", 0.8223, 0.346, 0.7507], ["Sc", 0.485, 0.1667, 0.7519], ["O", 0.6664, 0.323, 0.9642], ["Sc", 0.6681, 0.4815, 0.6969], ["Sc", 0.1681, 0.0187, 0.6893], ["O", 0.9884, 0.9915, 0.6652], ["Hf", 0.3942, 0.1415, 0.8702], ["N", 0.5884, 0.241, 0.8432], ["O", 0.4838, 0.6228, 0.8938], ["N", 0.1693, 0.8393, 0.6685], ["O", 0.5075, 0.5051, 0.665], ["Sc", 0.8231, 0.8362, 0.807], ["O", 0.7231, 0.4946, 0.908], ["O", 0.8607, 0.185, 0.6647], ["Hf", 0.3328, 0.3482, 0.8037], ["O", 0.3198, 0.5008, 0.833], ["Sc", 0.9178, 0.6156, 0.933], ["O", 0.6763, 0.8383, 0.9606], ["Sc", 0.3281, 0.4193, 0.8749], ["N", 0.3073, 0.6518, 0.9574], ["N", 0.2717, 0.2167, 0.8421], ["O", 0.464, 0.7865, 0.7245], ["Sc", 0.4857, 0.6973, 0.8128], ["O", 0.835, 0.6864, 0.9641], ["Hf", 0.0077, 0.6604, 0.6964], ["N", 0.9996, 0.8402, 0.7215], ["O", 0.6588, 0.8167, 0.6657], ["O", 0.8377, 0.2188, 0.8481], ["O", 0.8081, 0.9907, 0.7279], ["N", 0.2478, 0.9857, 0.9073], ["Sc", 0.123, 0.4793, 0.8094], ["N", 0.5655, 0.1892, 0.9061], ["Sc", 0.7452, 0.3374, 0.8775], ["Sc", 0.7851, 0.6785, 0.8686], ["O", 0.9863, 0.5044, 0.9629], ["O", 0.9628, 0.3051, 0.7279], ["O", 0.9096, 0.7767, 0.9064], ["O", 0.3548, 0.1898, 0.9638], ["O", 0.3461, 0.6855, 0.6641], ["Sc", 0.1078, 0.8287, 0.8788], ["N", 0.6401, 0.788, 0.7789], ["O", 0.5105, 0.506, 0.9606], ["O", 0.49, 0.8721, 0.9136], ["O", 0.6592, 0.2861, 0.7825], ["N", 0.1468, 0.3451, 0.7812], ["Sc", 0.6774, 0.1634, 0.6844], ["O", 0.5529, 0.48, 0.806], ["N", 0.8338, 0.5199, 0.7275], ["O", 0.1101, 0.6682, 0.9093], ["Hf", 0.4803, 0.6517, 0.6908], ["Sc", 0.5788, 0.8417, 0.8744], ["Sc", 0.1382, 0.9894, 0.7529], ["O", 0.6649, 0.3342, 0.6652], ["Hf", 0.2048, 0.1239, 0.9289], ["O", 0.1547, 0.8292, 0.9643], ["Sc", 0.3397, 0.8635, 0.6982], ["Hf", 0.6549, 0.0935, 0.9292], ["O", 0.6504, 0.6603, 0.7157], ["Sc", 0.0573, 0.3634, 0.6874], ["Hf", 0.9395, 0.1953, 0.8854]]}, "structure_after_r2scan": {"lattice_angstrom": [[9.228, 5.328, 0.0], [-9.228, 5.328, 0.0], [0.0, 0.0, 43.694]], "sites_fractional": [["Si", 0.0019, 0.5012, 0.6287], ["Si", 0.1677, 0.8327, 0.6293], ["Si", 0.9935, 0.9929, 0.6276], ["Si", 0.1678, 0.3314, 0.618], ["Si", 0.3323, 0.6706, 0.6265], ["Si", 0.3335, 0.1659, 0.628], ["Si", 0.5025, 0.4962, 0.6267], ["Si", 0.662, 0.8278, 0.6277], ["Si", 0.499, 0.9967, 0.6291], ["Si", 0.6675, 0.331, 0.6273], ["Si", 0.8319, 0.6628, 0.6284], ["Si", 0.8393, 0.1659, 0.6271], ["C", 0.1661, 0.6665, 0.6127], ["C", 0.3337, 0.9998, 0.6134], ["C", 0.1634, 0.1618, 0.6127], ["C", 0.3354, 0.5007, 0.6131], ["C", 0.4999, 0.832, 0.6124], ["C", 0.5003, 0.3306, 0.6129], ["C", 0.6667, 0.6643, 0.6128], ["C", 0.8303, 0.9959, 0.6133], ["C", 0.6698, 0.1653, 0.6137], ["C", 0.8335, 0.4982, 0.6133], ["C", 0.9988, 0.8302, 0.6135], ["C", 0.0018, 0.3339, 0.6121], ["Si", 0.1664, 0.6676, 0.57], ["Si", 0.3337, 0.9997, 0.5705], ["Si", 0.1657, 0.1646, 0.5688], ["Si", 0.3344, 0.5011, 0.5687], ["Si", 0.5, 0.8338, 0.5698], ["Si", 0.5007, 0.3326, 0.5698], ["Si", 0.6673, 0.6662, 0.5699], ["Si", 0.8317, 0.9983, 0.5699], ["Si", 0.6667, 0.1658, 0.5703], ["Si", 0.8336, 0.5004, 0.5702], ["Si", 0.9994, 0.8321, 0.5703], ["Si", 0.9996, 0.3337, 0.5685], ["C", 0.1667, 0.5, 0.5553], ["C", 0.3333, 0.8333, 0.5553], ["C", 0.1667, 1.0, 0.5553], ["C", 0.3333, 0.3333, 0.5553], ["C", 0.5, 0.6667, 0.5553], ["C", 0.5, 0.1667, 0.5553], ["C", 0.6667, 0.5, 0.5553], ["C", 0.8333, 0.8333, 0.5553], ["C", 0.6667, 1.0, 0.5553], ["C", 0.8333, 0.3333, 0.5553], ["C", 0.0, 0.6667, 0.5553], ["C", 0.0, 0.1667, 0.5553], ["Si", 0.1667, 0.5, 0.5119], ["Si", 0.3333, 0.8333, 0.5119], ["Si", 0.1667, 1.0, 0.5119], ["Si", 0.3333, 0.3333, 0.5119], ["Si", 0.5, 0.6667, 0.5119], ["Si", 0.5, 0.1667, 0.5119], ["Si", 0.6667, 0.5, 0.5119], ["Si", 0.8333, 0.8333, 0.5119], ["Si", 0.6667, 1.0, 0.5119], ["Si", 0.8333, 0.3333, 0.5119], ["Si", 0.0, 0.6667, 0.5119], ["Si", 0.0, 0.1667, 0.5119], ["C", 0.1667, 0.6667, 0.4975], ["C", 0.3333, 0.0, 0.4975], ["C", 0.1667, 0.1667, 0.4975], ["C", 0.3333, 0.5, 0.4975], ["C", 0.5, 0.8333, 0.4975], ["C", 0.5, 0.3333, 0.4975], ["C", 0.6667, 0.6667, 0.4975], ["C", 0.8333, 0.0, 0.4975], ["C", 0.6667, 0.1667, 0.4975], ["C", 0.8333, 0.5, 0.4975], ["C", 0.0, 0.8333, 0.4975], ["C", 0.0, 0.3333, 0.4975], ["Si", 0.1667, 0.6667, 0.4543], ["Si", 0.3333, 0.0, 0.4543], ["Si", 0.1667, 0.1667, 0.4543], ["Si", 0.3333, 0.5, 0.4543], ["Si", 0.5, 0.8333, 0.4543], ["Si", 0.5, 0.3333, 0.4543], ["Si", 0.6667, 0.6667, 0.4543], ["Si", 0.8333, 0.0, 0.4543], ["Si", 0.6667, 0.1667, 0.4543], ["Si", 0.8333, 0.5, 0.4543], ["Si", 0.0, 0.8333, 0.4543], ["Si", 0.0, 0.3333, 0.4543], ["C", 1.0, 0.5, 0.44], ["C", 0.1667, 0.8333, 0.44], ["C", 0.0, 0.0, 0.44], ["C", 0.1667, 0.3333, 0.44], ["C", 0.3333, 0.6667, 0.44], ["C", 0.3333, 0.1667, 0.44], ["C", 0.5, 0.5, 0.44], ["C", 0.6667, 0.8333, 0.44], ["C", 0.5, 1.0, 0.44], ["C", 0.6667, 0.3333, 0.44], ["C", 0.8333, 0.6667, 0.44], ["C", 0.8333, 0.1667, 0.44], ["Si", 1.0, 0.5, 0.3967], ["Si", 0.1667, 0.8333, 0.3967], ["Si", 0.0, 0.0, 0.3967], ["Si", 0.1667, 0.3333, 0.3967], ["Si", 0.3333, 0.6667, 0.3967], ["Si", 0.3333, 0.1667, 0.3967], ["Si", 0.5, 0.5, 0.3967], ["Si", 0.6667, 0.8333, 0.3967], ["Si", 0.5, 1.0, 0.3967], ["Si", 0.6667, 0.3333, 0.3967], ["Si", 0.8333, 0.6667, 0.3967], ["Si", 0.8333, 0.1667, 0.3967], ["C", 0.1667, 0.6667, 0.3823], ["C", 0.3333, 0.0, 0.3823], ["C", 0.1667, 0.1667, 0.3823], ["C", 0.3333, 0.5, 0.3823], ["C", 0.5, 0.8333, 0.3823], ["C", 0.5, 0.3333, 0.3823], ["C", 0.6667, 0.6667, 0.3823], ["C", 0.8333, 0.0, 0.3823], ["C", 0.6667, 0.1667, 0.3823], ["C", 0.8333, 0.5, 0.3823], ["C", 0.0, 0.8333, 0.3823], ["C", 0.0, 0.3333, 0.3823], ["H", 0.1667, 0.6667, 0.3578], ["H", 0.3333, 0.0, 0.3578], ["H", 0.1667, 0.1667, 0.3578], ["H", 0.3333, 0.5, 0.3578], ["H", 0.5, 0.8333, 0.3578], ["H", 0.5, 0.3333, 0.3578], ["H", 0.6667, 0.6667, 0.3578], ["H", 0.8333, 0.0, 0.3578], ["H", 0.6667, 0.1667, 0.3578], ["H", 0.8333, 0.5, 0.3578], ["H", 0.0, 0.8333, 0.3578], ["H", 0.0, 0.3333, 0.3578], ["Si", 0.9958, 0.503, 0.0004], ["Si", 0.1655, 0.8347, 0.0008], ["Si", 0.0052, 0.0009, 0.0003], ["Si", 0.1647, 0.3323, 0.9978], ["Si", 0.3237, 0.6605, 0.9971], ["Si", 0.3378, 0.1692, 0.0006], ["Si", 0.4991, 0.4994, 0.9983], ["Si", 0.6633, 0.8319, 0.9986], ["Si", 0.4984, 0.9986, 0.0002], ["Si", 0.669, 0.3394, 0.0004], ["Si", 0.8331, 0.6721, 0.0005], ["Si", 0.834, 0.1689, 0.0075], ["C", 0.164, 0.6663, 0.0145], ["C", 0.3346, 0.0014, 0.0148], ["C", 0.1686, 0.1687, 0.0138], ["C", 0.3312, 0.4981, 0.013], ["C", 0.4968, 0.8305, 0.0131], ["C", 0.5016, 0.3359, 0.0146], ["C", 0.6642, 0.6679, 0.0139], ["C", 0.8334, 0.9997, 0.0131], ["C", 0.6662, 0.1683, 0.0144], ["C", 0.8325, 0.5041, 0.0151], ["C", 0.9998, 0.8351, 0.0155], ["C", 0.0004, 0.3361, 0.0143], ["Si", 0.1664, 0.6667, 0.0573], ["Si", 0.3333, 0.9998, 0.0576], ["Si", 0.1678, 0.1674, 0.0572], ["Si", 0.3332, 0.4995, 0.0565], ["Si", 0.4983, 0.8312, 0.0567], ["Si", 0.5003, 0.3346, 0.0575], ["Si", 0.6652, 0.6663, 0.0571], ["Si", 0.833, 0.999, 0.058], ["Si", 0.6661, 0.1671, 0.0584], ["Si", 0.8333, 0.5015, 0.0577], ["Si", 0.0003, 0.8335, 0.0579], ["Si", 0.0009, 0.3346, 0.0582], ["C", 0.1667, 0.5, 0.0719], ["C", 0.3333, 0.8333, 0.0719], ["C", 0.1667, 1.0, 0.0719], ["C", 0.3333, 0.3333, 0.0719], ["C", 0.5, 0.6667, 0.0719], ["C", 0.5, 0.1667, 0.0719], ["C", 0.6667, 0.5, 0.0719], ["C", 0.8333, 0.8333, 0.0719], ["C", 0.6667, 1.0, 0.0719], ["C", 0.8333, 0.3333, 0.0719], ["C", 0.0, 0.6667, 0.0719], ["C", 0.0, 0.1667, 0.0719], ["Si", 0.1667, 0.5, 0.1153], ["Si", 0.3333, 0.8333, 0.1153], ["Si", 0.1667, 1.0, 0.1153], ["Si", 0.3333, 0.3333, 0.1153], ["Si", 0.5, 0.6667, 0.1153], ["Si", 0.5, 0.1667, 0.1153], ["Si", 0.6667, 0.5, 0.1153], ["Si", 0.8333, 0.8333, 0.1153], ["Si", 0.6667, 1.0, 0.1153], ["Si", 0.8333, 0.3333, 0.1153], ["Si", 0.0, 0.6667, 0.1153], ["Si", 0.0, 0.1667, 0.1153], ["C", 0.1667, 0.6667, 0.1297], ["C", 0.3333, 0.0, 0.1297], ["C", 0.1667, 0.1667, 0.1297], ["C", 0.3333, 0.5, 0.1297], ["C", 0.5, 0.8333, 0.1297], ["C", 0.5, 0.3333, 0.1297], ["C", 0.6667, 0.6667, 0.1297], ["C", 0.8333, 0.0, 0.1297], ["C", 0.6667, 0.1667, 0.1297], ["C", 0.8333, 0.5, 0.1297], ["C", 0.0, 0.8333, 0.1297], ["C", 0.0, 0.3333, 0.1297], ["Si", 0.1667, 0.6667, 0.1729], ["Si", 0.3333, 0.0, 0.1729], ["Si", 0.1667, 0.1667, 0.1729], ["Si", 0.3333, 0.5, 0.1729], ["Si", 0.5, 0.8333, 0.1729], ["Si", 0.5, 0.3333, 0.1729], ["Si", 0.6667, 0.6667, 0.1729], ["Si", 0.8333, 0.0, 0.1729], ["Si", 0.6667, 0.1667, 0.1729], ["Si", 0.8333, 0.5, 0.1729], ["Si", 0.0, 0.8333, 0.1729], ["Si", 0.0, 0.3333, 0.1729], ["C", 1.0, 0.5, 0.1872], ["C", 0.1667, 0.8333, 0.1872], ["C", 0.0, 0.0, 0.1872], ["C", 0.1667, 0.3333, 0.1872], ["C", 0.3333, 0.6667, 0.1872], ["C", 0.3333, 0.1667, 0.1872], ["C", 0.5, 0.5, 0.1872], ["C", 0.6667, 0.8333, 0.1872], ["C", 0.5, 1.0, 0.1872], ["C", 0.6667, 0.3333, 0.1872], ["C", 0.8333, 0.6667, 0.1872], ["C", 0.8333, 0.1667, 0.1872], ["Si", 1.0, 0.5, 0.2305], ["Si", 0.1667, 0.8333, 0.2305], ["Si", 0.0, 0.0, 0.2305], ["Si", 0.1667, 0.3333, 0.2305], ["Si", 0.3333, 0.6667, 0.2305], ["Si", 0.3333, 0.1667, 0.2305], ["Si", 0.5, 0.5, 0.2305], ["Si", 0.6667, 0.8333, 0.2305], ["Si", 0.5, 1.0, 0.2305], ["Si", 0.6667, 0.3333, 0.2305], ["Si", 0.8333, 0.6667, 0.2305], ["Si", 0.8333, 0.1667, 0.2305], ["C", 0.1667, 0.6667, 0.2449], ["C", 0.3333, 0.0, 0.2449], ["C", 0.1667, 0.1667, 0.2449], ["C", 0.3333, 0.5, 0.2449], ["C", 0.5, 0.8333, 0.2449], ["C", 0.5, 0.3333, 0.2449], ["C", 0.6667, 0.6667, 0.2449], ["C", 0.8333, 0.0, 0.2449], ["C", 0.6667, 0.1667, 0.2449], ["C", 0.8333, 0.5, 0.2449], ["C", 0.0, 0.8333, 0.2449], ["C", 0.0, 0.3333, 0.2449], ["H", 0.1667, 0.6667, 0.2694], ["H", 0.3333, 0.0, 0.2694], ["H", 0.1667, 0.1667, 0.2694], ["H", 0.3333, 0.5, 0.2694], ["H", 0.5, 0.8333, 0.2694], ["H", 0.5, 0.3333, 0.2694], ["H", 0.6667, 0.6667, 0.2694], ["H", 0.8333, 0.0, 0.2694], ["H", 0.6667, 0.1667, 0.2694], ["H", 0.8333, 0.5, 0.2694], ["H", 0.0, 0.8333, 0.2694], ["H", 0.0, 0.3333, 0.2694], ["N", 0.3466, 0.2577, 0.9035], ["Sc", 0.8309, 0.8448, 0.6985], ["N", 0.9907, 0.9908, 0.7859], ["Sc", 0.4795, 0.6632, 0.9367], ["O", 0.3095, 0.006, 0.7227], ["N", 0.2529, 0.9173, 0.8452], ["O", 0.1202, 0.1367, 0.7256], ["Hf", 0.6438, 0.0977, 0.8173], ["N", 0.5036, 0.9929, 0.6676], ["Sc", 0.2702, 0.8006, 0.9318], ["N", 0.0074, 0.4949, 0.667], ["O", 0.1449, 0.8468, 0.7862], ["N", 0.2703, 0.6476, 0.7933], ["O", 0.0124, 0.0517, 0.9067], ["Sc", 0.2735, 0.5941, 0.7481], ["N", 0.5223, 0.8842, 0.8327], ["O", 0.6366, 0.1369, 0.7285], ["O", 0.8072, 0.6361, 0.7867], ["Sc", 0.7122, 0.4309, 0.8117], ["Sc", 0.6234, 0.5739, 0.7599], ["O", 0.1406, 0.3238, 0.961], ["O", 0.8204, 0.5073, 0.8515], ["N", 0.9483, 0.8304, 0.8454], ["Hf", 0.1207, 0.9786, 0.8218], ["O", 0.7826, 0.1066, 0.7803], ["O", 0.6455, 0.7113, 0.8435], ["Hf", 0.5286, 0.3247, 0.9301], ["O", 0.3139, 0.1718, 0.6643], ["Sc", 0.3245, 0.8485, 0.8077], ["Sc", 0.0786, 0.4285, 0.9313], ["O", 0.8241, 0.6538, 0.6664], ["O", 0.5058, 0.3477, 0.7288], ["O", 0.4851, 0.9859, 0.7783], ["O", 0.0096, 0.9993, 0.963], ["N", 0.1446, 0.6591, 0.7278], ["O", 0.3125, 0.1744, 0.7728], ["Sc", 0.3073, 0.323, 0.7357], ["Sc", 0.9923, 0.6481, 0.7643], ["Hf", 0.9724, 0.1395, 0.7588], ["O", 0.9372, 0.4619, 0.7878], ["O", 0.7386, 0.9516, 0.899], ["Sc", 0.8555, 0.8801, 0.9312], ["O", 0.2771, 0.4635, 0.7074], ["Hf", 0.6252, 0.9271, 0.7533], ["O", 0.5104, 0.0074, 0.9633], ["O", 0.4068, 0.5006, 0.7635], ["O", 0.116, 0.3532, 0.8901], ["N", 0.8482, 0.2418, 0.9171], ["Sc", 0.8105, 0.3277, 0.7511], ["Sc", 0.4758, 0.1519, 0.7517], ["O", 0.6749, 0.3465, 0.9635], ["Sc", 0.6595, 0.4681, 0.6967], ["Sc", 0.1648, 0.0114, 0.6894], ["O", 0.9866, 0.9867, 0.6649], ["Hf", 0.3797, 0.1129, 0.869], ["N", 0.5774, 0.2188, 0.8424], ["O", 0.4604, 0.5936, 0.8937], ["N", 0.1665, 0.8315, 0.6683], ["O", 0.5015, 0.4965, 0.6642], ["Sc", 0.8091, 0.8127, 0.8061], ["O", 0.7015, 0.4711, 0.9058], ["O", 0.8665, 0.1836, 0.6643], ["Hf", 0.3213, 0.323, 0.8043], ["O", 0.3006, 0.4715, 0.8325], ["Sc", 0.8847, 0.5794, 0.9328], ["O", 0.6694, 0.8347, 0.9603], ["Sc", 0.3072, 0.3894, 0.875], ["N", 0.3057, 0.647, 0.9581], ["N", 0.2583, 0.1893, 0.842], ["O", 0.4555, 0.7736, 0.724], ["Sc", 0.4723, 0.6625, 0.8101], ["O", 0.836, 0.6869, 0.9634], ["Hf", 0.0018, 0.6512, 0.6966], ["N", 0.9919, 0.829, 0.7201], ["O", 0.6521, 0.8077, 0.6653], ["O", 0.8204, 0.1901, 0.8494], ["O", 0.7961, 0.9775, 0.7267], ["N", 0.2352, 0.9538, 0.9056], ["Sc", 0.1127, 0.4535, 0.8083], ["N", 0.5529, 0.1685, 0.9054], ["Sc", 0.731, 0.312, 0.876], ["Sc", 0.7699, 0.6523, 0.8679], ["O", 0.98, 0.4947, 0.9633], ["O", 0.9497, 0.288, 0.7277], ["O", 0.8954, 0.747, 0.9058], ["O", 0.3519, 0.1789, 0.9632], ["O", 0.3427, 0.6774, 0.6638], ["Sc", 0.0896, 0.7968, 0.8775], ["N", 0.632, 0.7688, 0.7775], ["O", 0.5036, 0.5001, 0.9604], ["O", 0.469, 0.8464, 0.9114], ["O", 0.6467, 0.2675, 0.7821], ["N", 0.1415, 0.3241, 0.7789], ["Sc", 0.6804, 0.1556, 0.6849], ["O", 0.54, 0.4594, 0.8057], ["N", 0.823, 0.5042, 0.7272], ["O", 0.0847, 0.6327, 0.9098], ["Hf", 0.4765, 0.6418, 0.6906], ["Sc", 0.5607, 0.8078, 0.8724], ["Sc", 0.1305, 0.9694, 0.7525], ["O", 0.6639, 0.3249, 0.6651], ["Hf", 0.1935, 0.0873, 0.9288], ["O", 0.1655, 0.8425, 0.9641], ["Sc", 0.3381, 0.8557, 0.697], ["Hf", 0.6303, 0.0553, 0.9253], ["O", 0.6448, 0.6486, 0.715], ["Sc", 0.0537, 0.3629, 0.6903], ["Hf", 0.9233, 0.1604, 0.8859]]}, "definitions": "The barrier for holes is the channel's valence edge less the insulator's, and that for electrons is the insulator's conduction edge less the channel's. By our own rule, the glass's valence edge passes over one filled level for every 20 anions, which in oxides usually puts it 0.2 to 0.7 eV under the highest, and with nitrogen can put it further. Its conduction edge passes over up to as many empty levels that are spread over fewer than ten atoms.", "run_times": ["r²SCAN and HSE06 on the channel's crystal (8 atoms): 8 s on 16 vCPUs (Intel Xeon).", "melt, quench and vibrations of the glass with PET-MAD, 6 runs (107 atoms): 1,738 to 2,647 s each on 4 vCPUs (AMD EPYC).", "r²SCAN relaxation of the glass in the DFT code, 6 runs (107 atoms): 257 to 616 s each on 16 vCPUs (Intel Xeon).", "levels of the glass in the DFT code, once with HSE06 and twice with dielectric-dependent PBE0, 6 runs (107 atoms): 509 to 854 s each on 16 vCPUs (Intel Xeon).", "melt and quench of the insulator on the channel with PET-MAD, 10 runs (276 atoms): 766 to 2,178 s each on 16 vCPUs (AMD EPYC, Intel Xeon).", "r²SCAN relaxation of the stack in the DFT code, 10 runs (372 atoms): 337 to 952 s each on 16 vCPUs (Intel Xeon)."]}